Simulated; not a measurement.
{"formula": "BaPb2P2", "space_group": "R-3m", "property": "effective masses", "method": {"name": "r²SCAN+rVV10 without spin–orbit coupling or phonons, as the bare bands' conductivity masses, averaged over each edge's carriers at 300 K", "program": "The DFT code and BoltzTraP2 26.3.1"}, "notes": ["A carrier's mass is the harmonic mean over directions.", "The distance to the next band is the least at one k-point, among the states within 0.1 eV of the edge.", "Spin–orbit coupling on its heavy atoms can change the masses markedly.", "The remaining notes are on the crystal's structure and ground state.", "Without spin–orbit coupling, the gap in r²SCAN+rVV10 of a compound of Pb, Bi or Po can be far wider than the real one, as it is in PbTe and Bi₂Te₃.", "With spin–orbit coupling a gap in r²SCAN+rVV10 is usually too narrow, so it needn't be nearer the real one than the gap without."], "caution": "Some of these results are doubtful; see the notes after them.", "structure": {"cell": {"a": 4.255, "c": 28.642}, "sites": [["Ba", "3a", 0, 0, 0], ["Pb", "6c", 0, 0, 0.2144], ["P", "6c", 0, 0, 0.405]], "relaxed_in": "r²SCAN+rVV10", "starting_structure": "a calculated one from the Alexandria database"}, "values": {"electron_mass_mₑ": 0.18, "electron_masses_by_direction_mₑ": {"in the ab plane": 0.13, "along c": 0.75}, "electron_density_of_states_mass_mₑ": 0.19, "effective_density_of_conduction_states_at_300_K_per_cm3": 2.1e+18, "conduction_bottom_at": "Γ", "distance_to_the_next_conduction_band_eV": 1.6, "hole_mass_mₑ": 0.28, "hole_mass_within_layers_mₑ": 0.28, "hole_density_of_states_mass_mₑ": 0.25, "effective_density_of_valence_states_at_300_K_per_cm3": 3.2e+18, "valence_top_at": "Γ", "distance_to_the_next_valence_band_eV": 1.18}, "ground_state": {"method": "r²SCAN+rVV10", "program": "dft", "energy_above_hull_meV_per_atom": 0, "magnetic_order": "none"}, "notes_on_the_results": {"notes": ["Spin–orbit coupling may invert these bands, which would make these masses false."], "on_the_method": {"known_error": "Spin–orbit coupling takes much of this crystal's gap, so these masses can be far off, which our tests don't cover."}}, "run_times": {"this_property": ["r²SCAN+rVV10 single point with band energies, 4 runs (5 atoms, 200 k-points): from 9 s (bands at 55 k-points) to 13 s (bands at 167 k-points) on 4 vCPUs (Intel Xeon), summing to 45 s.", "r²SCAN+rVV10 single point with band energies, 2 runs (5 atoms, 200 k-points, bands at 320 k-points): 7 s each on 16 vCPUs (Intel Xeon).", "BoltzTraP2, band interpolation and Boltzmann transport (5 atoms, 2 bands, 365 irreducible k-points): 16 s on 4 vCPUs (AMD EPYC).", "Together these used 7.8 vCPU-minutes."]}}